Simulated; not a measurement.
{"formula": "MgZrPt4Zn2", "space_group": "P4/mmm", "property": "orbital make-up of the electronic states", "method": {"name": "r²SCAN, with Löwdin's projections of the states", "program": "our DFT code", "known_error": "In our tests on 61 crystals, our DFT code and VASP agreed within 0.05 eV on a centre and 1 point on a share nine times in ten, but another choice of orbitals often changes a share by 10 to 60% of itself, and typically moves a centre by 0.1 eV, or by 0.3 for an early metal's d and 0.7 for a metal's p."}, "notes": ["Our DFT code projects the states on free atoms' orbitals, made orthogonal by Löwdin's method, and our own script averages over energy, so counts and shares are approximate.", "A shell's centre is the mean energy of the middle 80% of its filled states, over all its element's atoms, and its marks are the means around their 10% and 90% points. Its count includes its share of the bonds, so a formally empty shell has one too.", "In our tests against measurement (in arXiv:1505.05245 and arXiv:2007.11150), r²SCAN put the d states of Zn and Cd 1.6 to 3.2 eV too high.", "Energies are from the Fermi level, and states are counted down to −12 eV, or −17 for Zr 4d and Zn 3d. A shell may have gaps between its marks, so its centre is a mean and needn't be a level. Weight in a distant band can pull a mark far out, and the centre too.", "Densities of states are of both spins, and are converged to about 5%, except beside narrow peaks and in dips. Those at the Fermi level are averaged over about 0.1 eV, so beside a steep edge they take in its tail.", "These states are calculated without spin–orbit coupling, which would split Pt 5d."], "caution": "Some of these results are doubtful; see the notes after them.", "values": {"filled_shells": {"Zr 4d": {"electrons_per_atom": 3.1, "centre_eV": -3.55, "lower_mark_eV": -6.4, "upper_mark_eV": -0.6}, "Pt 5d": {"electrons_per_atom": 9.2, "centre_eV": -3.58, "lower_mark_eV": -5.5, "upper_mark_eV": -1.9}, "Zn 3d": {"electrons_per_atom": 10.0, "centre_eV": -7.48, "lower_mark_eV": -7.8, "upper_mark_eV": -6.6}}, "states_at_the_fermi_level_per_eV_per_atom": 0.29, "mean_states_per_eV_per_atom_in_ranges_from_the_fermi_level": {"−1.5 to 0 eV": 0.34, "−0.3 to 0 eV": 0.31, "0 to 0.3 eV": 0.28, "0 to 1.5 eV": 0.37}, "shares_at_the_fermi_level_percent": {"Pt 5d": 28, "Zr 4d": 25, "the rest": 46}, "states_at_the_fermi_level_per_eV_per_atom_of_its_element": {"Zr 4d": 0.59, "Pt 5d": 0.16, "Zn 3d": 0.005}}, "structure": {"cell": {"a": 4.651, "c": 5.804}, "sites": [["Mg", "1a", 0, 0, 0], ["Zr", "1d", 0.5, 0.5, 0.5], ["Pt", "4i", 0, 0.5, 0.2428], ["Zn", "1b", 0, 0, 0.5], ["Zn", "1c", 0.5, 0.5, 0]], "relaxed_in": "r²SCAN", "starting_structure": "a calculated one from the Open Quantum Materials Database"}, "ground_state": {"method": "r²SCAN", "program": "our DFT code", "energy_above_hull_meV_per_atom": 38, "magnetic_order": "none"}, "notes_on_the_results": {"notes": ["Within 1.5 eV of the Fermi level the density of states, per eV and atom and averaged over about 0.1 eV, is highest (0.50) at +1.10 eV. Within 1.5 eV of the Fermi level it is lowest (0.28) at +0.25 eV.", "The rest of the states lies in shells that aren't named, such as most elements' outer s, or in no orbital, as between the atoms. At the Fermi level it is so large that the named shells are a poor description. Most metals' empty p shells aren't projected on, so their neighbours' counts and shares take in part of that weight."]}, "run_times": {"this_property": ["Our DFT code, r²SCAN single point with density of states (8 atoms, 384 k-points, 2,352-point k-mesh for the density of states): 14 s on 16 vCPUs (AMD EPYC)."]}}